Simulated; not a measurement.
{"formula": "BiAuO3", "space_group": "Cmcm", "property": "Mössbauer parameters", "of": {"nucleus": "197Au"}, "method": {"name": "r²SCAN", "program": "dft", "known_error": "Those of linear gold(I) were 11 to 38% too small, and those of square-planar gold(III) up to 1.9 mm/s off, most of all where the measured one is near zero."}, "notes": ["Spin–orbit coupling is left out, which can move the gradients at and beside Bi and Au. In our tests it moved some heavy elements' by next to nothing, and Bi's in Bi₂Se₃ by over half.", "The remaining notes are on the crystal's structure and ground state.", "The ground state's two gaps alone don't show whether spin–orbit coupling has inverted the bands."], "caution": "The crystal's structure or ground state is in some doubt; see the notes after the results.", "values": {"sites": {"Au": {"isomer_shift_mm_per_s": null, "quadrupole_splitting_mm_per_s": -1.45, "Vzz_1e21_V_per_m2": -13.6, "asymmetry": 0.11, "Vzz_axis": "along c (towards a neighbouring O)"}}}, "structure": {"cell": {"a": 3.903, "b": 6.697, "c": 11.576}, "sites": [["Bi", "4a", 0, 0, 0], ["Au", "4c", 0, 0.3428, 0.25], ["O", "4c", 0, 0.9185, 0.25], ["O", "8f", 0, 0.3354, 0.0787]], "relaxed_in": "r²SCAN", "starting_structure": "a calculated one from the Alexandria database"}, "ground_state": {"method": "r²SCAN", "program": "dft", "energy_above_hull_meV_per_atom": 111, "magnetic_order": "none"}, "notes_on_the_results": {"notes": ["The parameters are for atoms at rest. Velocities are for the γ ray of 77.3 keV. The splitting has the sign of eQVzz, for the ground level's tabulated quadrupole moment Q of +547 mb (Stone, IAEA, INDC(NDS)-0833, 2021).", "At Au the isomer shift comes out as +0.63 mm/s.", "By Löwdin's projections in the DFT code, Au's d orbitals hold 9.00 electrons, and dxy + dx²−y² − (dxz + dyz)/2 − dz² is +0.36, with z along the axis of Vzz. These counts move charge from anions to cations, so they compare only between sites with like neighbours, and to about 0.03 electron. A positive imbalance makes Vzz more positive, but uneven p orbitals, which aren't counted, often outweigh it.", "The isomer shift is against a source in Pt, from the density at the nucleus by a straight line that is fitted to the measured shifts of 12 sites. It misses those by nearly a fifth of their range, so the shift isn't given as a value.", "The remaining notes are on the crystal's structure and ground state.", "Another structure of this formula, one built by analogy with a form of LaAuO₃, in space group Pbcm, lies 105 meV per atom below the crystal.", "In r²SCAN, a gap as narrow as this crystal's is often half the real one, or less."]}, "run_times": {"this_property": ["r²SCAN single point with electric field gradients (10 atoms, 2,904 k-points): 3.8 min on 4 vCPUs (Intel Xeon).", "r²SCAN single point with electric field gradients on a coarser k-mesh as a check (10 atoms, 1,280 k-points): 65 s on 4 vCPUs (Intel Xeon).", "r²SCAN single point (10 atoms, 600 k-points): 17 s on 4 vCPUs (AMD EPYC).", "Together these used 21 vCPU-minutes."]}}